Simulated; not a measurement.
{"formula": "RbSb2", "space_group": "C2/m", "property": "large polarons", "method": {"name": "r²SCAN+rVV10, by Fröhlich's model and Feynman's solution of it, from the band masses, the Born charges and the vibrations at Γ, with the response to a field in r²SCAN", "program": "dft", "known_error": "In our tests on six simple semiconductors and halides, the electrons' coupling lay within 20% of the value that follows from measurements in five (listed by Devreese, arXiv:cond-mat/0004497) and was half of it in CuCl (whose measured phonon we took from memory), and holes, edges of d or f bands and compounds of Pb, Bi or Po weren't tested."}, "notes": ["Spin–orbit coupling is left out. Where an edge is made of the levels of Sb, other than s levels, it can change that carrier's mass severalfold, and the other values change with the mass.", "Masses are in electron masses, at the polar phonons' energy from each band edge, and α is the Fröhlich coupling. The model leaves out short-range forces, which can trap a carrier whatever its α.", "Here k is in the reciprocal vectors of the cell that is given.", "The remaining notes are on the crystal's structure and ground state.", "Without spin–orbit coupling, a narrow gap in r²SCAN+rVV10 of a compound of Sb, Te, Hg or Tl can be too wide as well as too narrow."], "caution": "Some of these results are doubtful; see the notes after them.", "values": {"electron_frohlich_coupling": null, "electron_polaron_binding_meV": null, "electron_polaron_mass_m_e": null, "hole_frohlich_coupling": null, "hole_polaron_binding_meV": null, "hole_polaron_mass_m_e": null, "mean_longitudinal_polar_phonon_meV": null}, "structure": {"cell": {"a": 13.911, "b": 4.166, "c": 8.592, "beta": 105.25}, "sites": [["Rb", "4i", 0.1637, 0, 0.1993], ["Sb", "4i", 0.0968, 0, 0.6093], ["Sb", "4i", 0.4331, 0, 0.1847]], "relaxed_in": "r²SCAN+rVV10", "starting_structure": "a calculated one from the Materials Project"}, "ground_state": {"method": "r²SCAN+rVV10", "program": "dft", "energy_above_hull_meV_per_atom": 0, "magnetic_order": "none"}, "notes_on_the_results": {"notes": ["A polar vibration is so soft that the coupling depends on small errors in the forces. The lowest polar one lies at 52 cm⁻¹, and its kinetic energy is 89% Sb and 11% Rb. Adding (2.5 meV)² to the square of each vibration's energy changes the coupling by more than our limit of 8%.", "ε∞ is 8.00 and ε₀ is 10.8, and 1/ε∞ − 1/ε₀, as a mean over directions, is 0.0342. The longitudinal polar modes that screen most lie between 7 and 13 meV. Of all this, only ε∞ counts as a value.", "Electrons, at the zone-boundary point k = (0, 0, 0.5): the conductivity mass is 0.21, and α uses ⟨√m⟩² = 0.25. Summed over the polar modes, α is 0.68, and with a mean phonon of 10 meV the length √(ħ/2mω) is 39.0 Å. The polaron is bound by 6.9 meV, and its mass is 0.24. By direction and band, the masses run from about 0.12 to 0.86 or more, so one mass stands for them only roughly. None of these numbers for the electrons counts as a value, since they rest on that soft vibration, and since in r²SCAN+rVV10 another valley at a point near k = (0, 0.34, 0), or a flat stretch of the band, lies within 0.05 eV of their edge, and the model leaves that out.", "Holes, at the zone-boundary point k = (1, 0, 0): the conductivity mass is 0.66, and α uses ⟨√m⟩² = 0.76. Summed over the polar modes, α is 1.05, and with a mean phonon of 10 meV the length √(ħ/2mω) is 22.6 Å. The polaron is bound by 10.5 meV, and its mass is 0.85. With the band's anisotropy, the coupling is taken to add to the polaron's mass as α = 1.33 would in a round band. By direction and band, the masses run from about 0.37 to 2.1 or more, so one mass stands for them only roughly. None of these numbers for the holes counts as a value, since they rest on that soft vibration.", "With so narrow a calculated gap, ε∞ and a light band's mass can be far off, and the polarons' values with them."]}, "run_times": {"this_property": ["r²SCAN+rVV10 finite-difference Γ-point phonons with their ground state (6 atoms, 120 k-points): 42 s on 16 vCPUs (AMD EPYC).", "r²SCAN DFPT permittivity and Born charges with their ground state (6 atoms, 120 k-points, 605-point k-mesh for the density and further k-points of its own for the field's response): 53 s on 16 vCPUs (AMD EPYC).", "r²SCAN+rVV10 single point with band energies, 2 runs (6 atoms, 120 k-points, bands at 105 k-points): 6 to 7 s each on 16 vCPUs (AMD EPYC).", "r²SCAN+rVV10 single point with band energies, 3 runs (6 atoms, 120 k-points): from 10 s (bands at 1 k-point) to 12 s (bands at 15 k-points) on 4 vCPUs (AMD EPYC), summing to 33 s.", "Together these used 31 vCPU-minutes."]}}